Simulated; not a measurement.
{"formula": "Cu3Mo2O9", "space_group": "P-1", "property": "a calculation that gave no result", "of": {"calculation": "the electrons' response", "settings": {"functional": "hse06"}}, "method": {"name": "the electrons' response in HSE06, for the crystal as relaxed in r²SCAN", "program": "dft"}, "notes": ["The remaining notes are on the crystal's structure and ground state.", "r²SCAN can choose the wrong magnetic order, or give one to a crystal that really has none."], "caution": "The crystal's structure or ground state is in some doubt; see the notes after the results.", "structure": {"cell": {"a": 7.274, "b": 7.779, "c": 8.066, "alpha": 66.25, "beta": 89.91, "gamma": 66.54}, "sites": [["Cu", "2i", 0.0691, 0.1537, 0.4751], ["Cu", "2i", 0.1311, 0.7847, 0.9085], ["Cu", "2i", 0.2895, 0.905, 0.2689], ["Mo", "2i", 0.2042, 0.285, 0.8125], ["Mo", "2i", 0.4381, 0.3292, 0.2921], ["O", "2i", 0.0287, 0.0185, 0.3346], ["O", "2i", 0.1225, 0.5397, 0.7856], ["O", "2i", 0.0923, 0.2896, 0.6178], ["O", "2i", 0.1371, 0.1271, 0.0227], ["O", "2i", 0.2566, 0.5941, 0.1625], ["O", "2i", 0.3073, 0.1705, 0.3593], ["O", "2i", 0.3885, 0.7599, 0.8407], ["O", "2i", 0.4231, 0.6969, 0.5134], ["O", "2i", 0.4686, 0.1776, 0.8272]], "relaxed_in": "r²SCAN", "starting_structure": "a calculated one from the Materials Project"}, "ground_state": {"method": "r²SCAN", "program": "dft", "energy_above_hull_meV_per_atom": 2, "magnetic_order": "antiferromagnetic"}, "notes_on_the_results": {"notes": ["It was stopped before it finished.", "The remaining notes are on the crystal's structure and ground state.", "Without a U, the gap in r²SCAN of a compound with moments on an open d shell can be several times too narrow."]}, "run_times": {"this_calculation": ["HSE06 single point (56 atoms, 12 k-points, spin-polarised): 46 min on 16 vCPUs (AMD EPYC).", "HSE06 DFPT permittivity and Born charges with their ground state, unfinished (56 atoms, 12 k-points, spin-polarised): 17 h on 32 vCPUs (AMD EPYC).", "Together these used 544 vCPU-hours."]}}